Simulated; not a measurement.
{"formula": "Au4In2Bi3", "space_group": "C2/m", "property": "Bader charges", "method": {"name": "r²SCAN+rVV10, with Bader's analysis of the density", "program": "our DFT code", "known_error": "In our tests on over 100 crystals, our DFT code's and VASP's mean charges of an element differed by 0.01 e in the median, and by about 0.3 e at most, in perchlorates, where our DFT code's match a calculation with all the electrons."}, "notes": ["Sites are numbered by element in the order of the structure's list, and are given only where an element's atoms differ by 0.05 e or more.", "A Bader charge is not an oxidation state: in a salt it's usually smaller, and in an alloy it also counts how the atoms share the space.", "Our own script averages the atoms' charges, and gives any maximum of the density on a bond between two like atoms of a non-metal or metalloid to those atoms.", "Electrons between the atoms, as in an electride, count as an atom's unless the density has a maximum there.", "The values leave out spin–orbit coupling."], "values": {"mean_charges_e": {"Au": -0.63, "In": 0.65, "Bi": 0.4}, "charges_of_unlike_sites_e": {"Au1": -0.58, "Au2": -0.68, "Bi1": 0.31, "Bi2": 0.45}, "mean_basin_volumes_Å3": {"Au": 24.1, "In": 19.8, "Bi": 28.3}}, "structure": {"cell": {"a": 11.798, "b": 4.211, "c": 9.455, "beta": 109.85}, "sites": [["Au", "4i", 0.1156, 0, 0.6074], ["Au", "4i", 0.316, 0, 0.8744], ["In", "4i", 0.3533, 0, 0.1778], ["Bi", "2a", 0, 0, 0], ["Bi", "4i", 0.3798, 0, 0.6003]], "relaxed_in": "r²SCAN+rVV10", "starting_structure": "a calculated one from the Alexandria database"}, "ground_state": {"method": "r²SCAN+rVV10", "program": "our DFT code", "energy_above_hull_meV_per_atom": 101, "magnetic_order": "none"}, "run_times": {"this_property": ["Our DFT code, r²SCAN+rVV10 single point with Bader charges (9 atoms, 480 k-points): 38 s on 16 vCPUs (AMD EPYC)."]}}